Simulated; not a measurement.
{"film": "amorphous CaMgSi₂O₆", "guest": "Cr", "method": "Plane-wave PAW DFT in our DFT code, at Γ, in fixed periodic cells with one added atom of the guest. Many starts were proposed by a learned potential, and r²SCAN found every structure here, with a cutoff of 330 eV, coarse grids and a held total spin. Energies are single points at those structures, with a free spin and the program's search for lower electronic states, in r²SCAN, r²SCAN+rVV10 and PBEsol at 570 eV, and in HSE06 and DD-PBE0 at 510 eV. (The cutoffs are smooth, and the program's warnings quote their upper ends, 10% higher.) Another method may prefer another site, spin or path than r²SCAN's. DD-PBE0 is PBE0 with 1/ε∞ of exact exchange, here 0.38. A full shell with a wide gap was tested for a magnetic state only in r²SCAN. There is no spin–orbit coupling, and no thermal or zero-point term. A cell's highest filled and lowest empty Kohn–Sham levels are given where they lie at the guest, shifted for its images, which can put them outside the gap.", "cells": "The film is modelled by 6 periodic cells, with no surface, which were chosen from 8 for a low energy, a wide gap and few dangling bonds. First the learned potential PET-MAD-S 1.6 quenched them from the melt at a median rate of about 70 K/ps, with springs to keep hot anions from pairing. r²SCAN, in an earlier build of our DFT code, then aged each by keeping whichever of over 100 local disturbances lowered it, and r²SCAN+rVV10 relaxed it to zero stress. This record uses 2 of them.", "check_against_measurements": "We found no measured energy of solution or charge level to check these against. Ten ions' bonds in silica, two silicate glasses and As₂Se₃ were a mean of 3.7% from those in X-ray absorption, and mostly too long, which missed our mark of 3%. The measured ions have compensating charges nearby, which these lack, and six are in a glass of another composition.", "known_errors": "Cells scatter by a median 0.14 eV, and in 10 trials another seed's first search moved the stablest energy by a mean of 0.15 eV (each about 6% of a typical one), and at worst by 0.65 eV. In cells four times as large, 9 energies at charge +1 moved by a mean of 0.02 eV (about 1%), 16 at +2 by 0.10 eV (2%), and 10 at higher charges by 0.25 eV (5%), and at worst by 0.53 eV. About a tenth of charged sites have a potential that is centred away from the guest, and can be further off. VASP's r²SCAN, at the same structures, differed from 21 energies of solution by a mean of 0.04 eV (1.5%). A search twice as hard found a site over 0.1 eV lower for 16 of 81 charges, and ended that much higher for 3. Real films have rarer and deeper sites, and other defects, than a few small cells do, and their density may differ.", "film_alone": {"atoms_in_a_cell": {"Ca": 11, "Mg": 11, "O": 66, "Si": 22}, "density_g_per_cm3": 2.88, "r²SCAN_permittivity_at_Γ_as_a_median_of_three_cells": {"static": 7.91, "optical": 2.63}, "gap_at_Γ_eV": {"r²SCAN": 4.8, "r²SCAN+rVV10": 4.7, "PBEsol": 4.13, "HSE06": 5.9, "DD-PBE0": 7.95}}, "definitions": "An energy of solution is that of moving one atom from its own crystal (antiferromagnetic bcc Cr, relaxed in each semilocal method on a dense mesh), or from the vacuum, to the lowest site found in a cell. Any electrons go to or from the middle of that method's gap. A real contact sets another Fermi level, and each eV higher adds the charge × 1 eV, so a negative energy needn't mean that the metal dissolves. A charge is the whole cell's, and needn't be the guest's oxidation state. Its images are corrected by Kumagai and Oba's scheme. Charges from 0 to +4 were tried. A learned potential relaxed over 100 starts in a cell, in its voids and its bonds, and at each charge r²SCAN relaxed the lowest few and some others. In cell 1 r²SCAN also started from low sites found there for Cu, Ti and Fe. In cell 2 r²SCAN also started from low sites found there for Ni and Au. The guest replaces no atom, so a slow reaction with the film could end lower. A charge has values only if r²SCAN leaves no loose electron, hole or spin in the film in at least half of the cells, though the film's own bonds may take up or give a pair of electrons. A level under 0 or over the gap lies in a band. Two of the film's atoms count as bonded up to 0.33 Å over their covalent radii's sum, unless both are Si, Ge, B or P and they share two or more N, O or C neighbours. A bond is listed as broken or made only if their distance also changes by over 0.5 Å, and a metal's contacts with metals, Si or Ge aren't listed.", "stablest_charge_at_mid-gap": {"r²SCAN": "+2", "r²SCAN+rVV10": "+2", "PBEsol": "+2", "HSE06": "+2", "DD-PBE0": "+2"}, "its_mean_energy_of_solution_eV": {"from_its_crystal": {"r²SCAN": -0.74, "r²SCAN+rVV10": -0.87, "PBEsol": 0.16}, "from_the_free_atom": {"r²SCAN": -4.23, "r²SCAN+rVV10": -4.62, "PBEsol": -4.59, "HSE06": -4.56, "DD-PBE0": -5.13}}, "references'_moments_μB": {"the_free_atom": 6.0, "an_atom_of_its_crystal": {"r²SCAN": 2.4, "r²SCAN+rVV10": 2.4, "PBEsol": 0.0}}, "mean_charge_levels_over_the_valence_edge_eV": {"r²SCAN": {"+4/+3": -0.49, "+3/+2": 2.13, "+2/+1": 3.69, "+1/0": 3.8}, "r²SCAN+rVV10": {"+4/+3": -0.49, "+3/+2": 2.15, "+2/+1": 3.66, "+1/0": 3.78}, "PBEsol": {"+4/+3": -0.16, "+3/+2": 1.88, "+2/0": 3.32}, "HSE06": {"+4/+3": -0.16, "+3/+2": 2.63, "+2/0": 4.63}, "DD-PBE0": {"+4/+3": 0.54, "+3/+2": 3.75, "+2/+1": 5.92, "+1/0": 5.94}}, "methods_agree_on": {"the_stablest_charge": true, "the_sign_from_its_crystal": false, "the_sign_from_the_free_atom": true}, "by_charge": {"0": {"mean_from_its_crystal_eV": {"r²SCAN": 1.94, "r²SCAN+rVV10": 1.87, "PBEsol": 2.68}, "mean_from_the_free_atom_eV": {"r²SCAN": -1.55, "r²SCAN+rVV10": -1.88, "PBEsol": -2.07, "HSE06": -1.2, "DD-PBE0": -1.23}, "r²SCAN_lowest_sites": {"cell 1": {"from_its_crystal_eV": 2.26, "film's_bonds_changed": {"broken": {"Ca–O": 1, "Mg–O": 1, "Si–O": 1}, "made": {"Mg–O": 1}}, "neighbours_Å": "O 1.88, O 2.00, O 2.37, Si 2.41", "guest's_Bader_charge_e": 1.07, "cell's_moment_μB": 4.0, "guest's_Hirshfeld_moment_μB": 3.67, "highest_filled_level": {"over_the_film's_valence_edge_eV": 2.2, "share_on_the_guest": 0.81}, "atoms_within_3.6_Å_of_the_guest_xyz": "O -0.96 1.27 -1.01; O 0.70 -1.74 0.70; O 1.62 1.60 -0.68; Si -1.95 -1.18 -0.77; Si 0.13 -2.83 -0.32; Si 2.39 0.52 -1.56; O 1.41 -0.29 -2.54; Si -1.99 2.31 -0.38; O 3.08 -0.59 -0.61; Mg 0.20 2.61 -1.84; O -1.41 -2.79 -0.88; O -3.09 -1.21 0.46; O -1.63 2.72 1.16; O 1.08 -2.78 -1.72; Ca 1.76 -1.48 2.64; Si 0.83 -1.71 -2.99"}, "cell 2": {"from_its_crystal_eV": 1.62, "film's_bonds_changed": {"broken": {"Ca–O": 1, "Mg–O": 1, "Si–O": 2}, "made": {"Mg–O": 3}}, "neighbours_Å": "O 1.98, O 2.29, O 2.35, O 2.40, Si 2.44", "guest's_Bader_charge_e": 1.18, "cell's_moment_μB": 4.0, "guest's_Hirshfeld_moment_μB": 3.68, "highest_filled_level": {"over_the_film's_valence_edge_eV": 3.0, "share_on_the_guest": 0.74}, "atoms_within_3.6_Å_of_the_guest_xyz": "O -1.34 0.68 1.29; O 1.80 -0.90 -1.09; O -0.70 -2.23 -0.20; O -0.65 2.14 -0.89; Si 1.15 -0.80 1.99; Si -0.57 2.02 1.79; Si 2.07 0.41 -1.99; O 0.68 0.77 -2.73; O 0.79 2.63 1.24; O 2.39 1.63 -0.85; O 1.25 -2.43 1.66; Mg 1.79 -2.66 -0.23; Mg 0.95 3.15 -0.73; O 2.67 -0.17 2.14; Mg -0.92 -2.84 1.73; Ca -1.04 -0.47 -3.35"}}}, "+1": {"mean_from_its_crystal_eV": {"r²SCAN": 0.55, "r²SCAN+rVV10": 0.44, "PBEsol": 1.5}, "mean_from_the_free_atom_eV": {"r²SCAN": -2.94, "r²SCAN+rVV10": -3.31, "PBEsol": -3.25, "HSE06": -2.88, "DD-PBE0": -3.19}, "r²SCAN_lowest_sites": {"cell 1": {"from_its_crystal_eV": 0.21, "charge_correction_in_that_eV": 0.18, "film's_bonds_changed": {"broken": {"Ca–O": 19, "Mg–O": 12, "Si–O": 3}, "made": {"Ca–O": 16, "Mg–O": 12, "Si–O": 3}}, "neighbours_Å": "O 1.95, O 1.99, O 2.17, O 2.55, Mg 3.13", "guest's_Bader_charge_e": 0.82, "cell's_moment_μB": 5.0, "guest's_Hirshfeld_moment_μB": 4.12, "highest_filled_level": {"over_the_film's_valence_edge_eV": 2.55, "share_on_the_guest": 0.65}, "atoms_within_3.6_Å_of_the_guest_xyz": "O -0.89 1.12 -1.33; O 1.17 -1.08 1.20; O 1.83 0.25 -1.15; O 1.09 2.27 0.41; Si 2.26 1.68 -0.53; Mg 0.23 -0.46 2.91; Ca 0.45 0.14 -2.99; Mg -2.98 -0.96 0.10; O -2.89 0.68 1.17; Si -2.35 1.77 -1.36; Si 1.00 -2.69 1.52; Ca 3.32 -0.89 0.34; O -0.28 -3.35 0.84; O -0.94 1.96 2.73; Si -2.22 0.96 2.59"}, "cell 2": {"from_its_crystal_eV": 0.88, "charge_correction_in_that_eV": 0.19, "film's_bonds_changed": {"broken": {"Ca–O": 1, "Mg–O": 1, "Si–O": 1}, "made": {"Mg–O": 2}}, "neighbours_Å": "O 2.05, O 2.11, O 2.16, Ca 2.88", "guest's_Bader_charge_e": 0.93, "cell's_moment_μB": 5.0, "guest's_Hirshfeld_moment_μB": 4.27, "highest_filled_level": {"over_the_film's_valence_edge_eV": 2.48, "share_on_the_guest": 0.68}, "atoms_within_3.6_Å_of_the_guest_xyz": "O -0.14 -2.02 0.33; O 0.05 2.10 -0.22; O 0.69 0.40 2.01; O 1.47 0.77 -2.09; Ca -0.27 -0.41 -2.84; Si -1.28 2.62 -0.94; O -3.04 -0.45 0.59; Si -0.72 -2.93 -0.87; Si 0.52 2.03 2.41; O -1.47 1.69 -2.27; O 3.06 -0.93 -0.71; Si 2.93 0.47 -1.44; Si 1.85 -0.59 2.68; O -2.50 2.22 0.14; O 1.90 -2.06 2.03; O -0.14 -2.66 -2.36; Mg -0.34 -2.80 2.20; O 3.15 1.72 -0.29"}}}, "+2": {"mean_from_its_crystal_eV": {"r²SCAN": -0.74, "r²SCAN+rVV10": -0.87, "PBEsol": 0.16}, "mean_from_the_free_atom_eV": {"r²SCAN": -4.23, "r²SCAN+rVV10": -4.62, "PBEsol": -4.59, "HSE06": -4.56, "DD-PBE0": -5.13}, "r²SCAN_lowest_sites": {"cell 1": {"from_its_crystal_eV": -1.2, "charge_correction_in_that_eV": 0.72, "film's_bonds_changed": {"broken": {"Ca–O": 20, "Mg–O": 12, "Si–O": 3}, "made": {"Ca–O": 16, "Mg–O": 13, "Si–O": 3}}, "neighbours_Å": "O 1.95, O 2.01, O 2.01, O 2.03, O 2.54", "guest's_Bader_charge_e": 1.42, "cell's_moment_μB": 4.0, "guest's_Hirshfeld_moment_μB": 3.55, "highest_filled_level": {"over_the_film's_valence_edge_eV": 1.31, "share_on_the_guest": 0.79}, "atoms_within_3.6_Å_of_the_guest_xyz": "O -0.80 1.03 -1.44; O 1.68 0.02 -1.09; O 1.10 -1.15 1.23; O -1.80 0.08 0.93; O 1.23 2.20 0.34; Si 2.31 1.44 -0.61; Ca 0.51 -0.01 -3.07; Si -2.29 1.63 -1.39; Si -1.88 0.65 2.46; Mg 0.44 -0.72 3.07; Mg -3.04 -1.17 0.02; Si 1.02 -2.79 1.46; O -0.77 1.80 2.73; O -0.26 -3.44 0.76; Ca 3.35 -1.17 0.42; Mg 1.27 2.41 2.34"}, "cell 2": {"from_its_crystal_eV": -0.28, "charge_correction_in_that_eV": 0.59, "film's_bonds_changed": {"broken": {"Ca–O": 1, "Mg–O": 5, "Si–O": 2}, "made": {"Mg–O": 5, "Si–O": 1}}, "neighbours_Å": "O 2.00, O 2.03, O 2.04, O 2.12", "guest's_Bader_charge_e": 1.45, "cell's_moment_μB": 4.0, "guest's_Hirshfeld_moment_μB": 3.64, "highest_filled_level": {"over_the_film's_valence_edge_eV": 0.82, "share_on_the_guest": 0.84}, "atoms_within_3.6_Å_of_the_guest_xyz": "O -0.70 0.39 1.83; O -0.22 1.97 -0.44; O 1.05 0.08 -1.74; O -0.26 -2.09 0.20; Si -0.07 1.80 2.36; Si 2.66 0.07 -1.35; Ca -0.72 -0.74 -2.91; Si -1.63 2.42 -1.05; O 2.83 1.43 -0.34; O 1.27 2.39 1.75; O -1.88 1.33 -2.26; Mg 1.39 2.99 -0.15; O -3.24 -0.65 0.52; Si -0.88 -3.12 -0.90; O 3.10 -1.27 -0.64; O -2.77 2.10 0.11; Mg -2.59 -0.17 2.44"}}}, "+3": {"mean_from_its_crystal_eV": {"r²SCAN": -0.47, "r²SCAN+rVV10": -0.67, "PBEsol": 0.34}, "mean_from_the_free_atom_eV": {"r²SCAN": -3.96, "r²SCAN+rVV10": -4.42, "PBEsol": -4.4, "HSE06": -4.24, "DD-PBE0": -4.91}, "r²SCAN_lowest_sites": {"cell 1": {"from_its_crystal_eV": -0.73, "charge_correction_in_that_eV": 1.4, "film's_bonds_changed": {"broken": {"Ca–O": 11, "Mg–O": 3}, "made": {"Ca–O": 9, "Mg–O": 1}}, "neighbours_Å": "O 1.95, O 1.98, O 2.04, O 2.04, O 2.06, O 2.08", "guest's_Bader_charge_e": 1.89, "cell's_moment_μB": 3.0, "guest's_Hirshfeld_moment_μB": 2.73, "highest_filled_level": {"over_the_film's_valence_edge_eV": -0.08, "share_on_the_guest": 0.63}, "lowest_empty_level": {"over_the_film's_valence_edge_eV": 3.13, "share_on_the_guest": 0.71}, "atoms_within_3.6_Å_of_the_guest_xyz": "O -0.79 -1.73 0.45; O -0.14 -0.26 -1.96; O 1.89 -0.74 0.13; O 0.43 0.22 1.98; O 0.64 1.96 -0.03; O -1.87 0.69 0.60; Si 2.00 -0.26 1.74; Mg -1.38 -0.77 2.35; Si -1.55 -0.91 -2.55; Ca -0.92 2.29 2.05; Si -3.16 0.61 -0.41; O -2.79 -0.33 -1.67; Ca 2.09 -1.11 -2.26; Si -0.51 -3.31 0.58; Mg -0.55 3.22 -1.23; Si 1.94 2.98 -0.12"}, "cell 2": {"from_its_crystal_eV": -0.21, "charge_correction_in_that_eV": 1.15, "film's_bonds_changed": {"broken": {"Ca–O": 13, "Mg–O": 7, "Si–O": 4}, "made": {"Ca–O": 13, "Mg–O": 12, "Si–O": 3}}, "neighbours_Å": "O 1.94, O 2.00, O 2.05, O 2.10, O 2.11, O 2.27", "guest's_Bader_charge_e": 1.88, "cell's_moment_μB": 3.0, "guest's_Hirshfeld_moment_μB": 2.78, "highest_filled_level": {"over_the_film's_valence_edge_eV": -0.52, "share_on_the_guest": 0.61}, "lowest_empty_level": {"over_the_film's_valence_edge_eV": 2.15, "share_on_the_guest": 0.74}, "atoms_within_3.6_Å_of_the_guest_xyz": "O 1.63 -0.90 -0.52; O -0.70 -1.52 1.08; O 0.55 1.49 -1.30; O 1.31 1.29 1.02; O -1.89 0.56 0.76; O -1.44 -0.58 -1.66; Si 1.71 2.10 -0.34; Si -2.25 -0.98 1.20; Mg -1.09 2.62 -1.28; Si 2.30 -1.13 -1.99; O -0.79 3.15 0.56; Mg -1.76 2.04 1.97; Si -2.39 -2.01 -1.45; O 1.52 -0.35 -3.18; Ca 3.35 0.12 1.17; O -3.12 -1.70 -0.01; O -0.29 1.58 3.18"}}}, "+4": {"mean_from_its_crystal_eV": {"r²SCAN": 2.43, "r²SCAN+rVV10": 2.17, "PBEsol": 2.57}, "mean_from_the_free_atom_eV": {"r²SCAN": -1.06, "r²SCAN+rVV10": -1.58, "PBEsol": -2.17, "HSE06": -1.13, "DD-PBE0": -1.47}, "r²SCAN_lowest_sites": {"cell 1": {"from_its_crystal_eV": 2.0, "charge_correction_in_that_eV": 2.69, "film's_bonds_changed": {"broken": {"Ca–O": 11, "Mg–O": 3}, "made": {"Ca–O": 9, "Mg–O": 1}}, "neighbours_Å": "O 1.82, O 1.86, O 2.00, O 2.00, O 2.01, O 2.04", "guest's_Bader_charge_e": 2.09, "cell's_moment_μB": 2.0, "guest's_Hirshfeld_moment_μB": 1.98, "lowest_empty_level": {"over_the_film's_valence_edge_eV": -0.55, "share_on_the_guest": 0.63}, "atoms_within_3.6_Å_of_the_guest_xyz": "O -0.17 -0.19 -1.81; O -0.73 -1.67 0.40; O 0.41 0.21 1.94; O 1.87 -0.71 0.12; O 0.62 1.91 -0.01; O -1.83 0.69 0.59; Si 2.01 -0.24 1.74; Mg -1.39 -0.73 2.41; Si -1.57 -0.86 -2.53; Si -3.16 0.64 -0.39; O -2.81 -0.32 -1.65; Ca -0.94 2.34 2.09; Si -0.47 -3.29 0.56; Ca 2.22 -1.13 -2.28; Mg -0.58 3.24 -1.22; Si 1.94 2.95 -0.11; O -1.23 -2.45 -2.28"}, "cell 2": {"from_its_crystal_eV": 2.86, "charge_correction_in_that_eV": 2.41, "film's_bonds_changed": {"broken": {"Ca–O": 13, "Mg–O": 7, "Si–O": 4}, "made": {"Ca–O": 13, "Mg–O": 12, "Si–O": 3}}, "neighbours_Å": "O 1.79, O 1.84, O 1.95, O 1.98, O 2.15, O 2.50", "guest's_Bader_charge_e": 2.06, "cell's_moment_μB": 2.0, "guest's_Hirshfeld_moment_μB": 2.04, "lowest_empty_level": {"over_the_film's_valence_edge_eV": -0.78, "share_on_the_guest": 0.6}, "atoms_within_3.6_Å_of_the_guest_xyz": "O 1.48 -0.80 -0.60; O -0.81 -1.41 0.86; O 1.14 1.26 0.96; O 0.32 1.47 -1.28; O -1.94 0.66 0.67; O -1.63 -0.55 -1.81; Si 1.55 2.11 -0.40; Si -2.39 -0.86 1.10; Si 2.13 -1.09 -2.12; Mg -1.31 2.65 -1.29; O 1.98 -1.74 2.14; O -0.92 3.27 0.52; Mg -1.91 2.15 1.90; O 1.29 -0.24 -3.21; Ca 3.29 0.24 1.25; O -0.43 1.68 3.10; O 3.06 1.69 -0.73; Si -2.57 -1.95 -1.53"}}}}, "run_times": ["the guest's starting places, by geometry alone, 2 runs: 10 to 11 s each on 4 vCPUs (AMD EPYC 9755).", "relaxations with a learned potential, and not DFT, 20 runs (111 atoms): 4 to 34 s each on one shared H100.", "relaxations at each charge, in r²SCAN at the searches' cutoff, in our DFT code, 2 runs (111 atoms): 241 to 340 s each on one H100.", "relaxations at each charge, in r²SCAN at the searches' cutoff, in our DFT code, 11 runs (111 atoms): 495 to 1,641 s each on 4 vCPUs (AMD EPYC 9755).", "relaxations of the film with the guest taken out, in r²SCAN at the searches' cutoff, in our DFT code, 8 runs (110 atoms): 154 to 847 s each on 4 vCPUs (AMD EPYC 9755).", "single points in r²SCAN, with the search for lower states, in our DFT code, 8 runs (110 atoms): 49 to 299 s each on 8 vCPUs (AMD EPYC 9755).", "single points in r²SCAN, then r²SCAN+rVV10, then PBEsol, with the search for lower states, in our DFT code, 12 runs (110 to 111 atoms): 50 to 426 s each on 8 vCPUs (AMD EPYC, AMD EPYC 9755, Intel Xeon).", "single points in HSE06, then DD-PBE0, with the search for lower states, in our DFT code, 2 runs (110 atoms): 20 to 23 s each on one H200.", "single points in HSE06, then DD-PBE0, with the search for lower states, in our DFT code, 10 runs (111 atoms): 30 to 48 s each on one H100.", "the free atom in r²SCAN, in our DFT code (1 atoms): 26 s on 8 vCPUs (AMD EPYC).", "the free atom in r²SCAN+rVV10, in our DFT code (1 atoms): 35 s on 8 vCPUs (AMD EPYC).", "the free atom in PBEsol, in our DFT code (1 atoms): 19 s on 8 vCPUs (AMD EPYC).", "the free atom in HSE06, in our DFT code (1 atoms): 29 s on 8 vCPUs (AMD EPYC).", "the free atom in DD-PBE0, in our DFT code (1 atoms): 70 s on 8 vCPUs (AMD EPYC 9755).", "the guest's own crystal, relaxed in r²SCAN, in our DFT code (2 atoms): 11 s on 8 vCPUs (AMD EPYC).", "the guest's own crystal, relaxed in r²SCAN+rVV10, in our DFT code (2 atoms): 11 s on 8 vCPUs (AMD EPYC).", "the guest's own crystal, relaxed in PBEsol, in our DFT code (2 atoms): 16 s on 8 vCPUs (AMD EPYC)."]}